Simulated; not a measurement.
{"formula": "YSc3Ru2", "space_group": "P4/mmm", "property": "Mössbauer parameters", "of": {"nucleus": "99Ru"}, "method": {"name": "r²SCAN", "program": "dft", "known_error": "In our tests its isomer shifts missed 11 measured ones by 0.06 mm/s on average, of a range of 1.9."}, "notes": ["The parameters are for atoms at rest. Velocities are for the γ ray of 89.4 keV. The coupling is eQVzz, for the excited level's tabulated quadrupole moment Q of +231 mb (Stone, IAEA, INDC(NDS)-0833, 2021).", "The hyperfine field rests on the calculated magnetic order, leaves out its orbital and dipolar parts, which can be as large, and isn't given as a value. In our tests on two oxides, with parallel spins, it was 0.9 and 2.9 times the measured one.", "The isomer shift is against Ru metal, from the density at the nucleus by a straight line that is fitted to the measured shifts of 11 sites. Four of those are complex ions, which we calculated in salts of our own choice. We haven't compared this nucleus's calculated couplings with measured ones.", "The gradients are those of the magnetic state, whose order, uneven filling of the orbitals or slight distortion can give a site a gradient or an asymmetry that the structure's symmetry forbids."], "caution": "The crystal's structure or ground state is in some doubt; see the notes after the results.", "structure": {"cell": {"a": 3.249, "c": 11.648}, "sites": [["Y", "1a", 0, 0, 0], ["Sc", "1d", 0.5, 0.5, 0.5], ["Sc", "2h", 0.5, 0.5, 0.2363], ["Ru", "2g", 0, 0, 0.3595]], "relaxed_in": "r²SCAN", "starting_structure": "a calculated one from the Alexandria database"}, "values": {"sites": {"Ru": {"isomer_shift_mm_per_s": -0.07, "quadrupole_coupling_mm_per_s": 0.27, "Vzz_1e21_V_per_m2": 3.53, "asymmetry": 0, "Vzz_axis": "along c", "contact_hyperfine_field_T": null}}}, "ground_state": {"method": "r²SCAN", "program": "dft", "energy_above_hull_meV_per_atom": 54, "magnetic_order": "ferromagnetic", "kind_of_order_is_decided_in_this_method": false}, "notes_on_the_results": {"notes": ["At Ru the calculation gives a contact hyperfine field of +1.0 T, counted as positive along the crystal's net spin moment.", "By Löwdin's projections, Ru's d orbitals hold 7.61 electrons, and dxy + dx²−y² − (dxz + dyz)/2 − dz² is −0.05, with z along the axis of Vzz. These counts move charge from anions to cations, so they compare only between sites with like neighbours, and to about 0.03 electron. A positive imbalance makes Vzz more positive, but uneven p orbitals, which aren't counted, often outweigh it.", "The remaining notes are on the crystal's structure and ground state.", "The magnetic order is undecided, since the lowest states are too close to rank with confidence. DFT often gives a metal weak moments that the real one lacks, so this one's may not be real."]}, "run_times": {"this_property": ["r²SCAN single point with electric field gradients, 2 runs (6 atoms, spin-polarised): 33 s (1,536 k-points) and 40 s (3,240 k-points) on 16 vCPUs (AMD EPYC).", "r²SCAN single point (6 atoms, 726 k-points, spin-polarised): 52 s on 4 vCPUs (AMD EPYC).", "Together these used 23 vCPU-minutes."]}}